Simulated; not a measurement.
{"formula": "MnGaAlO4", "space_group": "Cmcm", "property": "lattice thermal conductivity", "of": {"temperature_K": 300}, "method": {"name": "the phonons' Boltzmann equation with three-phonon, four-phonon and isotope scattering but none by spins, and wave-like tunnelling between branches, on forces from r²SCAN+U", "program": "The DFT code, phono3py 4.13 and FourPhonon 1.3, with our own scripts for the force constants", "known_error": "In our test of r²SCAN near 300 K on 44 crystals that are bonded in three dimensions, it lay typically 13% above single crystals' measured values and 50% above polycrystals', and one in ten was off by a factor of 2. None of those was a metal or a magnet, or held hydrogen."}, "notes": ["Ga and Al are ordered here on sites with like surroundings, over which a real sample may mix them at random. The conductivity is the ordered model's. Scattering by disorder is left out, so the disordered alloy's may be several times lower, above all where it mixes unlike masses.", "The conductivity is a mean over directions, for the perfect lattice as it is at 0 K, whether or not that survives to this temperature.", "The force constants were fitted to the forces in 100 randomly displaced supercells, with Born charges found by perturbation theory with PBEsol+U, on the crystal as relaxed in that, with a U of 3.9 eV on Mn.", "The forces are those of the antiferromagnetic state that was calculated, at 0 K. Heat that the spins carry is left out, and so is their scattering of phonons. That scattering would lower the lattice's part, above all where the spins are disordered. In our test at 300 K, MnF₂, MnO and MnTe, and NiO and Fe₂O₃ with a U, came out at 0.7 to 1.4 times their measured conductivities, but Cr₂O₃ at 3.4 times.", "The strongest bonds set the cubic forces' share, which says little of a loosely held atom.", "The carriers' medians are weighted by the heat that each mode carries, and that of the free path needn't be the product of the other two. These medians follow whichever modes still carry the heat, so more scattering can raise them.", "The carriers' speed along a direction is only its part that way, and the figures that name no direction are of the mean.", "Branches are counted from the lowest at each wavevector.", "The phonons' mesh has 630 wavevectors, and a listed mode's share of the heat is that of all its equivalent wavevectors together. The modes nearest Γ also stand for the longer waves that the mesh misses, so their shares, and those of the lowest frequencies, depend on the mesh.", "Tunnelling between branches is in the conductivity, and is left out of the shares of the heat and of the medians.", "An element's sites are numbered in the order in which the structure lists them.", "The heat capacity and the diffusivity too are the vibrations' alone.", "Wavevectors q are in the reciprocal axes of the conventional cell. After ≡ comes the shortest equivalent one.", "The remaining notes are on the crystal's structure and ground state.", "In our tests on oxides of divalent Mn or Ni, the gap in r²SCAN with a U was mostly too narrow, by up to 1.8 eV.", "r²SCAN+U can choose the wrong magnetic order, or give one to a crystal that really has none."], "values": {"conductivity_W_per_m_K": 14, "conductivity_by_axis_W_per_m_K": {"a": 11, "b": 9.8, "c": 21}, "isotopically_pure_conductivity_W_per_m_K": 14, "conductivity_in_100_nm_grains_W_per_m_K": 9.0, "conductivity_by_axis_within_one_100_nm_grain_W_per_m_K": {"a": 7.1, "b": 6.0, "c": 14}, "frequency_below_which_heat_is_carried_in_100_nm_grains_cm-1": {"50%": 106, "90%": 238}, "percent_of_heat_by_the_lowest_three_branches_in_100_nm_grains": 55, "lattice_thermal_diffusivity_mm2_per_s": 5.2, "isochoric_heat_capacity_MJ_per_m3_K": 2.68, "heat_carriers": {"median_free_path_nm": 41, "median_speed_km_per_s": 3.6, "median_lifetime_ps": 9.2, "percent_of_heat_capacity_that_carries_half_the_heat": 1.5}, "heat_carriers_along_the_best_direction": {"median_speed_km_per_s": 3.6, "median_lifetime_ps": 8.1, "percent_of_heat_capacity_that_carries_half_the_heat": 0.95}, "heat_carriers_along_the_worst_direction": {"median_speed_km_per_s": 2.5, "median_lifetime_ps": 12, "percent_of_heat_capacity_that_carries_half_the_heat": 0.47}, "frequency_below_which_heat_is_carried_cm-1": {"50%": 87, "90%": 203}, "percent_of_heat_by_frequency_cm-1": {"0 to 50": 17, "50 to 100": 42, "100 to 150": 21, "150 to 200": 9, "200 to 250": 4, "250 to 300": 2, "over 300": 4}, "percent_of_heat_by_branch": {"1": 18, "2": 30, "3": 20, "4": 8, "5": 4, "6": 3, "7 to 42": 17}, "modes_that_carry_the_most_heat": [{"branch": 2, "at": "q = (1/9, 1/5, 1/7)", "equivalent_wavevectors": 8, "frequency_cm-1": 54, "speed_km_per_s": 4.1, "lifetime_ps": 48, "percent_of_heat": 2.8}, {"branch": 3, "at": "q = (0, 0, 1/7)", "equivalent_wavevectors": 2, "frequency_cm-1": 66, "speed_km_per_s": 7.9, "lifetime_ps": 31, "percent_of_heat": 2.4}, {"branch": 2, "at": "q = (1/9, 0, 0)", "equivalent_wavevectors": 2, "frequency_cm-1": 22, "speed_km_per_s": 3.4, "lifetime_ps": 220, "percent_of_heat": 2.4}, {"branch": 2, "at": "q = (0, 0, 1/7)", "equivalent_wavevectors": 2, "frequency_cm-1": 28, "speed_km_per_s": 3.8, "lifetime_ps": 120, "percent_of_heat": 2.3}, {"branch": 2, "at": "q = (0, 1/5, 0)", "equivalent_wavevectors": 2, "frequency_cm-1": 26, "speed_km_per_s": 3.4, "lifetime_ps": 150, "percent_of_heat": 2.1}, {"branch": 3, "at": "q = (1/9, 1/5, 0)", "equivalent_wavevectors": 4, "frequency_cm-1": 68, "speed_km_per_s": 6.8, "lifetime_ps": 24, "percent_of_heat": 2.0}, {"branch": 1, "at": "q = (1/9, 0, 1/7)", "equivalent_wavevectors": 4, "frequency_cm-1": 35, "speed_km_per_s": 3.6, "lifetime_ps": 78, "percent_of_heat": 1.9}, {"branch": 3, "at": "q = (0, 1/5, 1/7)", "equivalent_wavevectors": 4, "frequency_cm-1": 80, "speed_km_per_s": 7.2, "lifetime_ps": 18, "percent_of_heat": 1.8}], "heat_capacity_weighted_anharmonic_linewidth_percent_of_frequency": 1.4, "cubic_forces_at_classical_thermal_displacements_percent_of_harmonic": 16, "four_phonon_percent_of_heat_carrying_phonons_scattering": 6, "tunnelling_percent_of_conductivity": 2}, "structure": {"cell": {"a": 5.855, "b": 8.893, "c": 6.055}, "sites": [["Mn", "4a", 0, 0, 0], ["Ga", "4c", 0, 0.3493, 0.25], ["Al", "4c", 0, 0.6462, 0.25], ["O", "8f", 0, 0.2448, 0.5089], ["O", "8g", 0.2229, 0.506, 0.25]], "relaxed_in": "r²SCAN+U (U = 1.7 eV on Mn)", "starting_structure": "a calculated one from the Alexandria database"}, "ground_state": {"method": "r²SCAN+U", "program": "dft", "energy_above_hull_meV_per_atom": 106, "magnetic_order": "antiferromagnetic"}, "notes_on_the_results": {"notes": ["The conductivity would be 6% higher without four-phonon scattering, and 1% lower in the relaxation-time approximation.", "Our own correction for the longest sound waves, which phono3py's mesh samples poorly, gives 11% of the conductivity.", "The grains' walls are taken to scatter every phonon. The conductivity in grains includes 0.34 W/(m K) of tunnelling, which was calculated again with the walls' scattering added to the modes' widths. The values by axis within one grain include tunnelling.", "By the fitted force constants, the lowest optical mode at Γ is 69 cm⁻¹, moving the atoms mostly along c, with 59% of its kinetic energy on Ga, 23% on O (23% on O1) and 18% on Al; and the lowest mode of the waves that double the cell, at the zone-boundary point q = (1, 0, 0) ≡ (0, 1, 0), is 59 cm⁻¹, moving the atoms mostly along c, with 49% of its kinetic energy on Ga, 28% on O (20% on O1) and 16% on Al. A mode can be low because its atoms are heavy, so these shares needn't show which atom is held most loosely.", "A separate calculation of its harmonic spectrum, by frozen waves, found no imaginary mode at its own wavevectors."]}, "run_times": {"this_property": ["Drawing of randomly displaced supercells: 2 s on 4 vCPUs (Intel Xeon).", "r²SCAN+U single point, 104 runs (spin-polarised): from 7 s (56 atoms, 2×2×2 k-mesh) to 60 s (70 atoms, 18 k-points) on 16 vCPUs, summing to 39 min.", "PBEsol+U single point (14 atoms, 60 k-points, spin-polarised): 13 s on 4 vCPUs (Intel Xeon).", "PBEsol+U single point (14 atoms, 240 k-points, spin-polarised): 11 s on 16 vCPUs (Intel Xeon).", "PBEsol+U relaxation (14 atoms, 60 k-points, spin-polarised, 6 steps): 10 s on 16 vCPUs (Intel Xeon).", "PBEsol+U single point with band energies, 2 runs (14 atoms, 240 k-points, spin-polarised): 9 s (bands at 10 k-points) and 20 s (bands at 129 k-points) on 16 vCPUs (Intel Xeon).", "PBEsol+U DFPT permittivity and Born charges with their ground state (14 atoms, 144 k-points, further k-points of its own for the field's response, spin-polarised): 68 s on 16 vCPUs (Intel Xeon).", "phono3py and FourPhonon, phonon Boltzmann transport with three-phonon scattering and randomly sampled four-phonon processes, after a fit of force constants to given forces (14 atoms, 630 three-phonon q-points): 4.3 min on 16 vCPUs (AMD EPYC).", "Together these used 12 vCPU-hours."]}}